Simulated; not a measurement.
{"formula": "BiIn3S4", "space_group": "Cc", "property": "band gap", "method": {"name": "HSE06, without phonons or spin–orbit coupling, but for the values that name the coupling", "program": "dft", "known_error": "In our tests on 150 semiconductors to which it gave 1 to 4 eV, HSE06 missed the measured gap by 0.3 eV on average, and was up to about 1 eV too narrow in ionic ones."}, "notes": ["The change that spin–orbit coupling makes to the gap is from HSE06 made self-consistent with it.", "In our tests on 16 gaps under 4 eV, HSE06 with the coupling was 0.2 eV narrower than measured on average, and it can be 1 eV narrower in an ionic crystal."], "structure": {"cell": {"a": 13.401, "b": 7.148, "c": 8.696, "beta": 102.54}, "sites": [["Bi", "4a", 0, 0.0901, 0], ["In", "4a", 0.0297, 0.3911, 0.7802], ["In", "4a", 0.278, 0.0822, 0.6333], ["In", "4a", 0.3022, 0.3843, 0.287], ["S", "4a", 0.1734, 0.3974, 0.6315], ["S", "4a", 0.1995, 0.0974, 0.3321], ["S", "4a", 0.3701, 0.2204, 0.0705], ["S", "4a", 0.453, 0.2276, 0.7365]], "relaxed_in": "r²SCAN+rVV10", "starting_structure": "a calculated one from the Alexandria database"}, "values": {"band_gap_eV": 1.2, "gap_type": "direct", "valence_top_at": "Γ", "conduction_bottom_at": "Γ", "least_direct_gap_eV": 1.2, "band_gap_with_spin_orbit_eV": 1.05, "gap_type_with_spin_orbit": "indirect, but nearly direct", "least_direct_gap_with_spin_orbit_eV": 1.07}, "ground_state": {"method": "r²SCAN+rVV10", "program": "dft", "energy_above_hull_meV_per_atom": 118, "band_gap_eV": 0.89, "band_gap_with_spin_orbit_eV": 0.76, "magnetic_order": "none"}, "notes_on_the_results": {"notes": ["The coupling changes the ground state's gap, and its direct gaps on average, by so little that the bands are taken not to be inverted by it."]}, "run_times": {"this_property": ["HSE06 single point with band energies, 3 runs (16 atoms): from 30 s (15 k-points, bands at 6 k-points) to 2.0 min (3×3×3 k-mesh, bands at 6 k-points) on 16 vCPUs, summing to 3.7 min.", "HSE06+SOC single point with band energies (16 atoms, 3×3×3 k-mesh, bands at 1 k-point): 3.2 min on 32 vCPUs (AMD EPYC).", "Together these used 2.7 vCPU-hours."]}}